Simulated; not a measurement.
{"formula": "Fe3Sb", "space_group": "Fm-3m", "property": "magnetic ground state among collinear orders", "method": {"name": "r²SCAN", "program": "dft", "known_error": "On metals of V to Ni other than oxides and halides in our tests, it told rightly whether a magnet has a net moment or is an antiferromagnet in 82 of 96, made strong magnets' net moments 14% too large on average, and gave moments to 13 of 22 that have no magnetic order. Its competing phases and elements may have used any of our builds. Put on one zero, their energies agreed within 0.13 meV per atom in nine of ten, but about one magnetic run in fifty ended in another state."}, "notes": ["The moments are spins alone, and a site's is that within a sphere whose radius is about 0.4 of its atom's shortest bond.", "A label such as Fe1 counts that element's sites, in the structure's order.", "The values with spin–orbit coupling rest on a further run, with no atom moved and the spins started along c. All the others leave it out.", "Moments that are too large can reverse the polarisation's sign, as they do in iron.", "r²SCAN puts the magnetic metals Cr, Fe and Co too low in energy beside many of their compounds, so one that has been made can seem unstable, most of all where that element is among its competing phases.", "In our tests r²SCAN made most magnetic metals' net moments too large, a few by over half. A weak moment can be several times too large, and even a large one may not be real."], "caution": "Some of these results are doubtful; see the notes after them.", "values": {"magnetic_order": "ferromagnetic", "kind_of_order_is_decided_in_this_method": true, "net_moment_μB_per_formula_unit": 7.29, "magnetisation_T": 1.57, "site_moments_μB": {"Fe1": 2.9, "Fe2": 2.38}, "spin_polarisation_at_fermi_level_percent": -51, "with_spin_orbit": {"sizes_of_spin_moments_μB": {"Fe": {"from": 2.36, "to": 2.9}}, "net_spin_moment_μB_per_formula_unit": 7.25}, "without_it_on_the_same_k_points": {"sizes_of_spin_moments_μB": {"Fe": {"from": 2.36, "to": 2.9}}, "net_spin_moment_μB_per_formula_unit": 7.25}, "list_of_orders": [{"order": "parallel spins", "energy_meV_per_magnetic_atom": 0}, {"order": "spins opposed in 1/4 of the Fe1–Fe2 pairs at 2.60 Å and 1/3 of the Fe2–Fe2 pairs at 3.00 Å", "energy_meV_per_magnetic_atom": 68}, {"order": "spins opposed in 1/4 of the Fe1–Fe2 pairs at 2.60 Å and half of the Fe2–Fe2 pairs at 3.00 Å", "energy_meV_per_magnetic_atom": 103}, {"order": "spins opposed in all of the Fe1–Fe2 pairs at 2.60 Å and none of the Fe2–Fe2 pairs at 3.00 Å", "energy_meV_per_magnetic_atom": 434}]}, "structure": {"cell": {"a": 6.005}, "sites": [["Fe", "4a", 0, 0, 0], ["Fe", "8c", 0.25, 0.25, 0.25], ["Sb", "4b", 0.5, 0.5, 0.5]], "relaxed_in": "r²SCAN", "starting_structure": "a calculated one from the Open Quantum Materials Database"}, "ground_state": {"method": "r²SCAN", "program": "dft", "energy_above_hull_meV_per_atom": 150}, "notes_on_the_results": {"notes": ["By their coarse meshes of k-points, the list's energies can be several meV off.", "The polarisation is averaged over about 0.1 eV, and is negative since it favours the minority spin.", "Another structure of this formula, one from the Materials Project in space group P6_3/mmc, lies 77 meV per atom below the crystal.", "This is the lowest state found from 14 collinear starts. The list's distances and energies, per Fe, are from rougher runs with fewer k-points, on the structure relaxed from parallel spins. With the two compared states relaxed and with the full k-points, the best other state of this shape (spins opposed in 1/4 of the Fe1–Fe2 pairs at 2.60 Å and half of Fe2–Fe2 at 3.00 Å) lies 99 meV per Fe higher. One opposed order ends in a cell of another shape, which differs from this one by a strain of up to 13%, and lies 11.2 meV per Fe above this state. That isn't a coupling of the spins. An order that turns over less often, as with two layers up and two down, or unevenly, as with one spin in four, lies closer to parallel spins, at +11.2 meV per Fe with the full k-points, but isn't counted as the best other state. The list leaves out further states, from +196 up."]}}